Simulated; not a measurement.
{"material": "amorphous La₀.₈Y₀.₂O₁.₅ on 4H-SiC", "family": "amorphous insulators on GaN and silicon carbide", "design": {"channel": "4H-SiC", "host": "La", "guest": "Y", "share": 0.2, "nitrogen": 0}, "what": "one cell of amorphous La₀.₈Y₀.₂O₁.₅", "formula": "La29Y7O54", "method": "Quenched from the melt with the learned potential PET-MAD, which also gave the vibrations, and relaxed with its cell in r²SCAN (our DFT code). The gap with vibrations is from one snapshot, so its difference from the gap at rest is noisy. A gap is at Γ. It passes over one filled level for every 20 anions, and up to as many empty ones that are spread over fewer than ten atoms. The optical permittivity is from r²SCAN in VASP.", "check_against_measurements": {"summary": "Barriers for holes were compared with 18 photoemission values from three groups, mostly of simple oxides on GaN. A change of insulator within one group's values was 0.63 eV off, against 1.03 eV for predicting no change, but among the metal oxides alone it was hardly better than predicting no change. Barriers for electrons failed the same check (1.6 eV off, no better than no change), and oxynitrides, the interface's own dipole and the other properties are unchecked.", "properties": {"barrier for holes": {"bar": "missed, with an error in a change of 0.63 eV, where 0.5 was allowed and predicting no change gives 1.03", "least_change_taken_as_resolved": "0.65 eV"}}, "failed": {"barrier for electrons": "an error in a change of 1.63 eV, against a bar of 0.50 and 1.60 for predicting no change"}}, "known_limit": "Against 12 measured cases on GaN and SiC, ten of this method's conduction edges were within about 0.8 eV, as often high as low. MgO's was about 3 eV too low, and that of an oxide of Al and Ti 1.5 eV too high. So a change in the barrier for electrons between insulators was no better than predicting none.", "caveats": ["By our own rule, a cell is partly crystallised if its cations' strongest Bragg peak is over half a perfect crystal's. Glassy ones have 0.15 to 0.4 of it, and some lie between.", "The hybrid's gaps of these glasses can miss those of real films by about 2 eV either way. Silica's is 9.9 eV against a measured 8.9 (Afanas'ev and Stesmans, 2000), and MgO's barriers on GaN are 2.3 eV for holes and 0.1 for electrons, against a measured 1.2 and 2.8 (Supardan and colleagues, 2019)."], "quench_ps": 13.8, "partly_crystallised": true, "density_g_cm3": 6.246, "optical_permittivity_zz": 4.287, "gap_ev": {"r2scan": 3.968, "hse06": 4.938, "dielectric_dependent_pbe0": 5.534, "dielectric_dependent_pbe0_with_vibrations": 5.155}, "cations": {"La": {"anions_around": 6.31, "median_bond_angstrom": 2.451}, "Y": {"anions_around": 6.143, "median_bond_angstrom": 2.309}}, "largest_force_left_ev_angstrom": 0.053, "structure_from_learned_potential": {"lattice_angstrom": [[11.335, 0.0, 0.0], [0.0, 11.335, 0.0], [0.0, 0.0, 11.335]], "sites_fractional": [["O", 0.9556, 0.2978, 0.5606], ["O", 0.9427, 0.1561, 0.8081], ["Y", 0.8126, 0.5017, 0.9518], ["La", 0.2542, 0.0073, 0.6981], ["O", 0.6198, 0.0129, 0.9889], ["La", 0.4843, 0.7032, 0.2134], ["La", 0.7951, 0.6718, 0.684], ["La", 0.6228, 0.3758, 0.1674], ["O", 0.618, 0.3087, 0.5614], ["O", 0.171, 0.8939, 0.8463], ["O", 0.2009, 0.2633, 0.8441], ["Y", 0.6371, 0.3506, 0.7508], ["O", 0.4764, 0.2293, 0.118], ["La", 0.4571, 0.7176, 0.6702], ["La", 0.197, 0.016, 0.2045], ["La", 0.0245, 0.8248, 0.475], ["O", 0.0426, 0.9834, 0.3354], ["O", 0.1733, 0.3994, 0.4325], ["O", 0.1506, 0.8678, 0.0783], ["La", 0.9835, 0.822, 0.9524], ["La", 0.546, 0.0501, 0.1838], ["O", 0.3502, 0.6852, 0.0481], ["O", 0.9576, 0.2158, 0.3272], ["O", 0.8148, 0.4515, 0.7561], ["O", 0.9649, 0.3687, 0.9522], ["O", 0.8196, 0.4682, 0.1432], ["O", 0.3197, 0.6003, 0.7879], ["O", 0.8772, 0.8122, 0.1307], ["O", 0.4828, 0.7482, 0.445], ["La", 0.0978, 0.1135, 0.9327], ["O", 0.2176, 0.1901, 0.0835], ["O", 0.6041, 0.5717, 0.6918], ["O", 0.3862, 0.9185, 0.1617], ["O", 0.651, 0.8528, 0.2285], ["La", 0.5806, 0.4967, 0.4704], ["Y", 0.3803, 0.2334, 0.9505], ["O", 0.4942, 0.8086, 0.8618], ["O", 0.2917, 0.1216, 0.357], ["O", 0.7297, 0.1904, 0.2066], ["La", 0.135, 0.6873, 0.7403], ["Y", 0.3308, 0.8626, 0.9741], ["O", 0.8078, 0.0329, 0.469], ["O", 0.0118, 0.6124, 0.3131], ["La", 0.3546, 0.906, 0.4324], ["La", 0.1066, 0.1742, 0.4654], ["La", 0.3067, 0.3533, 0.2306], ["O", 0.3584, 0.4189, 0.031], ["O", 0.675, 0.1503, 0.7705], ["Y", 0.5562, 0.9897, 0.7895], ["La", 0.1651, 0.4536, 0.9493], ["La", 0.4672, 0.5566, 0.9261], ["O", 0.0724, 0.0108, 0.5903], ["La", 0.7872, 0.2462, 0.4438], ["La", 0.2551, 0.6065, 0.4455], ["La", 0.4566, 0.1893, 0.4868], ["O", 0.5311, 0.0289, 0.3902], ["O", 0.4457, 0.9769, 0.6222], ["La", 0.8706, 0.9991, 0.6889], ["O", 0.4927, 0.3426, 0.3474], ["La", 0.9665, 0.3268, 0.1608], ["La", 0.812, 0.6451, 0.2651], ["O", 0.6808, 0.86, 0.6727], ["Y", 0.969, 0.3393, 0.7496], ["La", 0.157, 0.6672, 0.1681], ["La", 0.8712, 0.0154, 0.2431], ["La", 0.6633, 0.8828, 0.4605], ["O", 0.3776, 0.0467, 0.8749], ["O", 0.4504, 0.3515, 0.8036], ["O", 0.8045, 0.4543, 0.417], ["La", 0.6928, 0.8147, 0.0034], ["O", 0.2112, 0.793, 0.3426], ["La", 0.773, 0.1486, 0.9551], ["O", 0.0656, 0.6301, 0.5523], ["O", 0.8166, 0.6857, 0.8878], ["O", 0.8337, 0.9538, 0.8917], ["O", 0.2622, 0.7976, 0.5992], ["La", 0.2892, 0.3878, 0.6763], ["O", 0.2811, 0.1956, 0.5979], ["O", 0.0783, 0.6391, 0.957], ["O", 0.616, 0.5633, 0.2847], ["O", 0.9583, 0.1135, 0.0817], ["O", 0.1075, 0.4712, 0.7374], ["O", 0.1317, 0.4442, 0.1504], ["O", 0.6172, 0.6251, 0.0497], ["Y", 0.9951, 0.4775, 0.4607], ["O", 0.3954, 0.5239, 0.5587], ["O", 0.3298, 0.5644, 0.2663], ["O", 0.6721, 0.3635, 0.9521], ["O", 0.8223, 0.7473, 0.4591], ["O", 0.9554, 0.8079, 0.6963]]}, "structure_after_r2scan": {"lattice_angstrom": [[11.245, -0.045, 0.003], [-0.045, 10.614, 0.011], [0.003, 0.011, 12.283]], "sites_fractional": [["O", 0.9244, 0.2986, 0.552], ["O", 0.0429, 0.1322, 0.7518], ["Y", 0.8585, 0.5019, 0.9352], ["La", 0.2255, 0.0268, 0.7169], ["O", 0.5982, 0.0617, 0.9702], ["La", 0.4326, 0.6986, 0.2067], ["La", 0.7754, 0.6747, 0.6986], ["La", 0.6319, 0.3764, 0.1945], ["O", 0.6311, 0.3033, 0.5556], ["O", 0.1935, 0.8399, 0.8304], ["O", 0.2434, 0.3111, 0.8854], ["Y", 0.6618, 0.3511, 0.7313], ["O", 0.4902, 0.2252, 0.1384], ["La", 0.4519, 0.7334, 0.6996], ["La", 0.2172, 0.0034, 0.2107], ["La", 0.9979, 0.8499, 0.4586], ["O", 0.0398, 0.8882, 0.2767], ["O", 0.0956, 0.41, 0.3953], ["O", 0.1349, 0.9525, 0.0396], ["La", 0.9986, 0.8283, 0.938], ["La", 0.5568, 0.0458, 0.2165], ["O", 0.2687, 0.6979, 0.07], ["O", 0.9637, 0.16, 0.3353], ["O", 0.8405, 0.4674, 0.736], ["O", 0.948, 0.32, 0.9019], ["O", 0.8183, 0.4714, 0.1133], ["O", 0.3452, 0.5799, 0.8202], ["O", 0.864, 0.8041, 0.089], ["O", 0.4983, 0.7335, 0.4938], ["La", 0.0979, 0.1674, 0.961], ["O", 0.2479, 0.1898, 0.0959], ["O", 0.585, 0.5508, 0.7101], ["O", 0.399, 0.9218, 0.1406], ["O", 0.7151, 0.8866, 0.2804], ["La", 0.5837, 0.5147, 0.4652], ["Y", 0.4087, 0.2245, 0.9734], ["O", 0.4929, 0.821, 0.8749], ["O", 0.279, 0.1596, 0.3493], ["O", 0.7293, 0.1744, 0.2161], ["La", 0.1173, 0.6732, 0.7167], ["Y", 0.3226, 0.8709, 0.9656], ["O", 0.8387, 0.9882, 0.5124], ["O", 0.953, 0.6132, 0.306], ["La", 0.3418, 0.8967, 0.4754], ["La", 0.1085, 0.2038, 0.4724], ["La", 0.316, 0.3404, 0.2241], ["O", 0.414, 0.4418, 0.0443], ["O", 0.7229, 0.1586, 0.7724], ["Y", 0.5387, 0.0415, 0.7893], ["La", 0.2141, 0.511, 0.9698], ["La", 0.5391, 0.5605, 0.9284], ["O", 0.1433, 0.9743, 0.5295], ["La", 0.7801, 0.2053, 0.437], ["La", 0.2388, 0.5606, 0.4682], ["La", 0.4443, 0.214, 0.4891], ["O", 0.5264, 0.0213, 0.4103], ["O", 0.422, 0.9704, 0.6518], ["La", 0.8594, 0.0117, 0.7111], ["O", 0.508, 0.3336, 0.344], ["La", 0.9609, 0.3531, 0.2169], ["La", 0.775, 0.6712, 0.2188], ["O", 0.6713, 0.879, 0.6975], ["Y", 0.9907, 0.3351, 0.7237], ["La", 0.126, 0.6682, 0.2171], ["La", 0.8881, 0.0057, 0.2004], ["La", 0.6636, 0.8652, 0.4731], ["O", 0.3499, 0.054, 0.8791], ["O", 0.4897, 0.2565, 0.7924], ["O", 0.7899, 0.4022, 0.3553], ["La", 0.6815, 0.8497, 0.9709], ["O", 0.2648, 0.7977, 0.3267], ["La", 0.772, 0.1899, 0.9666], ["O", 0.0419, 0.6533, 0.5306], ["O", 0.7478, 0.6674, 0.8877], ["O", 0.8562, 0.991, 0.9141], ["O", 0.2745, 0.7335, 0.5992], ["La", 0.3327, 0.3829, 0.7175], ["O", 0.2722, 0.2063, 0.6018], ["O", 0.0307, 0.6093, 0.905], ["O", 0.5936, 0.5817, 0.2845], ["O", 0.9518, 0.176, 0.0949], ["O", 0.1377, 0.4547, 0.6737], ["O", 0.1253, 0.455, 0.1384], ["O", 0.5918, 0.6914, 0.0776], ["Y", 0.924, 0.5065, 0.4611], ["O", 0.3913, 0.4443, 0.5347], ["O", 0.3034, 0.5509, 0.2868], ["O", 0.6786, 0.3904, 0.9208], ["O", 0.7683, 0.6548, 0.497], ["O", 0.9463, 0.8106, 0.7317]]}, "run_times": ["r²SCAN and HSE06 on the channel's crystal in our DFT code (8 atoms): 8 s on 16 vCPUs (Intel Xeon).", "melt, quench and vibrations of the glass with PET-MAD, 6 runs (90 atoms): 1,531 to 1,682 s each on 4 vCPUs (AMD EPYC).", "r²SCAN relaxation of the glass in our DFT code, 6 runs (90 atoms): 115 to 492 s each on 16 vCPUs (AMD EPYC).", "levels of the glass in our DFT code, once with HSE06 and twice with dielectric-dependent PBE0, 6 runs (90 atoms): 257 to 524 s each on 16 vCPUs (AMD EPYC, Intel Xeon).", "melt and quench of the insulator on the channel with PET-MAD, 10 runs (265 atoms): 1,105 to 1,538 s each on 16 vCPUs (AMD EPYC).", "r²SCAN relaxation of the stack in our DFT code, 10 runs (361 atoms): 191 to 703 s each on 16 vCPUs (AMD EPYC, Intel Xeon)."]}